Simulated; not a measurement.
{"fragment": "TiCl", "formula": "TiCl", "face": "C54-TiSi₂(111)", "about": "Part of a network of reactions for the thermal atomic layer deposition of TiSi2 on itself. The slab was cut from the crystal at rev-vdW-DF2's lattice (a = 4.805, b = 8.267, c = 8.541 Å), and is 6.9 Å thick, with its lowest 42% of atoms held and Si outermost. In rev-vdW-DF2 it had the lowest surface energy of 26 endings of 9 low-index faces that aren't polar, each in its smallest cell, at chemical potentials midway between those of the film's equilibria with its two neighbouring solids. In rev-vdW-DF2's tests of this slab with Cl, CO and an adatom, a finer k-mesh than the energies' moved an energy of adsorption by up to 0.01 eV (1.1%), a wider cell (where the site was the same) by 0.006 eV (0.5%), and more held layers by 0.04 eV (3.5%), where the percentages are of those energies' mean size. The film is taken to be this form of the crystal, though it may grow in another, or be amorphous.", "method": "Plane-wave PAW DFT. rev-vdW-DF2 made the structures and vibrations, from starts that learned potentials proposed, and r²SCAN+rVV10, optB88-vdW and RPBE are single points on those structures. optB88-vdW is close kin to rev-vdW-DF2, so their agreement shows little, and RPBE has no dispersion, so it binds large fragments too weakly. A star marks what is adsorbed. Each fragment is alone in its cell on a clean face, where a film that grows is crowded and rough. Energies are electronic, with no zero-point energy unless they say so. The slab is Ti24Si48, with its lowest 30 atoms held, in a cell of 1.36 nm² by 22.5 Å, with a dipole correction. Its k-mesh is 2×2 shifted for structures and 3×3 for energies, which are extrapolated from a Gaussian smearing of 0.2 eV. Each energy had a search for lower electronic states. rev-vdW-DF2's also tested for a magnet, and the other methods have spin only where it found one. Free molecules and solids were relaxed in rev-vdW-DF2 too, in cells and meshes of their own, and each method has one cutoff for them and the slab. Atoms count as bonded within 1.22 times the sum of their covalent radii plus 0.1 Å, and hollows of different stacking aren't told apart. Wavenumbers are with the slab held still, so by the reduced mass the stretch of a bond to one of its atoms is too low, by up to about half where that atom is much the lighter.", "search": "The learned potential PET-MAD relaxed 40 starts, which were made by docking it at random sites. It then tried 16 changes to the lowest. Another learned potential relaxed 48 more starts. DFT relaxed 2 of the proposed structures.", "known_errors": ["Against 9 binding energies of H, O and small molecules on Ru, Rh and Ir, derived from measurements, the mean absolute error was 0.33 eV (29% of the mean size) in rev-vdW-DF2, 0.49 (43%) in r²SCAN+rVV10, 0.33 (29%) in optB88-vdW and 0.29 (25%) in RPBE. In rev-vdW-DF2, all of them were too strong. RPBE's error is mostly that of NH₃ and two alkanes, which it binds too weakly or not at all. In rev-vdW-DF2, 7 differences between them of over 0.2 eV (0.61 on average) were 25% off, and 100% had the right sign. So rev-vdW-DF2 missed our pass mark (0.2 eV and 25%, with differences under 50% off and 85% right in sign). Trends between faces are barely tested. No measured case had a halogen, a precursor or a large ligand, or was on Mo or a compound.", "In all 26 whole reactions that were checked against tabulated enthalpies (of metal halides, carbonyls and RuO₄), all four methods put the way from the gaseous precursor to the film too far uphill, by a mean 1.6 to 1.9 eV a molecule (47% to 57% of the mean size). Their spread doesn't show this error, and how it's shared among the steps is unknown.", "A random 75 early fragments were searched again, about three times as hard and from another seed. In rev-vdW-DF2 that found a state over 0.1 eV lower (3% of a mean formation energy) in 6 of them, by at most 0.8 eV. The larger ones among them had had about 50 to 65 starts on PET-MAD, where later ones have 112."], "formation_energy_eV": {"reaction": "Ti(solid) + HCl(g) → TiCl* + 0.5 H2(g)", "rev-vdW-DF2": -2.38, "r²SCAN+rVV10": -2.52, "optB88-vdW": -2.45, "RPBE": -2.18, "range": "0.34 eV, 14% of their mean size (0.14 eV without RPBE)", "signs": "agree"}, "in_rev-vdW-DF2": {"bonded": "Ti to 4 Si and 2 Ti", "bonds_to_the_slab_Å": {"Ti1–Si(s)": [2.57, 2.6, 2.7, 2.74], "Ti1–Ti(s)": [2.71, 3.38]}, "own_bonds_Å": {"Ti1–Cl2": 2.22}, "bader_charge_e": 0.7, "bader_charges_e": {"Ti1": 1.28, "Cl2": -0.58}, "work_function_eV": {"clean": 4.68, "with_it": 5.05}, "d_band_centre_of_the_bonded_atoms_when_clean_eV": 1.08, "largest_move_of_a_slab_atom_Å": 0.19, "wavenumbers_cm-1": "41 50 148 173 196 429", "structure_Å": "Ti1 0.00 0.00 0.75; Cl2 0.12 0.00 2.97; Ti(s) -0.12 0.04 -1.96; Ti(s) 2.81 -0.64 -1.01; Si(s) -1.13 -2.13 -0.53; Si(s) 1.63 1.61 -0.48; Si(s) 1.19 -2.31 0.04; Si(s) -1.94 1.54 0.05"}, "run_times": ["a search for a fragment's poses with the learned potential PET-MAD (74 atoms): 139 s on 16 vCPUs (AMD EPYC).", "relaxations with a learned potential, and not DFT (74 atoms): 5 s on one shared H100.", "rev-vdW-DF2 relaxation of a slab, 3 runs (72 to 74 atoms): 25 to 583 s each on 16 vCPUs (AMD EPYC).", "rev-vdW-DF2 single point on a slab, with a search for lower electronic states, 3 runs (72 to 74 atoms): 15 to 290 s each on 16 vCPUs (AMD EPYC).", "r²SCAN+rVV10 single point on a slab, with a search for lower electronic states, 2 runs (72 to 74 atoms): 68 to 112 s each on 16 vCPUs (AMD EPYC).", "optB88-vdW single point on a slab, with a search for lower electronic states, 2 runs (72 to 74 atoms): 23 to 43 s each on 16 vCPUs (AMD EPYC).", "RPBE single point on a slab, with a search for lower electronic states, 2 runs (72 to 74 atoms): 31 to 32 s each on 16 vCPUs (AMD EPYC).", "rev-vdW-DF2 force constants of an adsorbate by finite differences in the DFT code (74 atoms): 142 s on 16 vCPUs (AMD EPYC)."]}